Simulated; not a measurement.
{"molecule": "WSCl2", "what": "How dichlorosulfidotungsten ionises, takes up an electron and breaks into ions, in the gas", "formula": "Cl2SW", "about": "Each species is calculated as one molecule in vacuum, in its lowest form found. Molecules are chosen to fill series, and some have never been made.", "series": ["The ions of WSClₙ, in the gas", "Ions by the loss of S from WSClₙ, in the gas", "Ions by the loss of Cl from WSClₙ, in the gas"], "method": {"program": "PySCF 2.15.1, with density fitting. Our own code converges most of its orbitals, by direct minimisation, moves the atoms, and does some of its sums in a faster order.", "structures": "Relaxed in ωB97X-D3(BJ) and def2-TZVP (def2-SVP on C and H past 12 atoms), with core potentials beyond Kr, and with diffuse s and p functions for an anion. Differences of its forces gave the harmonic vibrations. Hirshfeld's charges and spins rest on spherical, spin-restricted Hartree–Fock atoms in their ground configurations, with fractional fillings.", "search": "A neutral's shapes, conformers and spins were searched with the learned potential OrbMol-v2, and then with DFT. Each ion was relaxed in its likely spins, first in def2-SVP, from the neutral's structure, from forms that the potential proposed and, with up to 8 atoms, from stretched and bent ones. It's the lowest form that any start reached, even if its bonds changed. Other isomers weren't searched for, and may lie lower.", "energies": "Differences of single points on those structures, with all electrons and scalar relativity (X2C), in x2c-TZVPPall with diffuse s, p and d functions (on H, x2c-TZVPall with a diffuse s). Each electronic state is the lowest found in ωB97X-D3(BJ), and the other methods start from it. Open shells are unrestricted, and so is a singlet where that was found to lower it. The main method is ωB97M-V, whose VV10 term is added after convergence, and B2GP-PLYP is a double hybrid. Each species has the spin that is lowest in ωB97M-V, unless all three other functionals put another lower. PBE0, and r²SCAN more so, tend to spread a hole or an extra electron too widely, which makes such ions too stable. An anion counts only if it holds its electron, in ωB97M-V and at its own structure, since the energy of one that doesn't depends on the basis.", "CCSD(T)": "On BHandHLYP's determinant of the same state, in x2c-QZVPPall with diffuse s to f functions (on H, x2c-TZVPPall with diffuse s and p). The empty orbitals are cut to the natural ones with fillings over about 10⁻⁴, and MP2 adds the rest. The valence is correlated, with the outer core of groups 1 to 12 and the filled d shell of groups 13 and 14. It isn't extrapolated to a complete basis.", "shared_terms": "Every method's value includes the same spin–orbit shift, from two-component X2C with Boettger's screening, in a split-valence basis, with 30% exact and 70% non-collinear Slater exchange, whose spin part is scaled where a transition metal's spin would otherwise change. In tests that scaling itself lowered a state by up to 0.14 eV (2% of an ionisation energy), and which states had it isn't recorded. The shift can also miss much of a degenerate level's lowering, which matters most in small radicals of heavy metals. Adiabatic values and thresholds are for 0 K, with the same unscaled zero-point energies. Vertical ones have none. An affinity is positive where the anion lies below the neutral.", "neutrals_whose_search_was_refined_in_PBE0-D3(BJ)_in_dft": ["WCl2"]}, "checks_against_measurements": ["On 24 measured vertical ionisation energies of transition metals' compounds (d⁰ and d¹⁰ halides and oxides, metallocenes and two carbonyls), ωB97M-V is off by a mean of 0.22 eV (2.3%), which passes the limit of 5% that was set beforehand, as do its trends. It had no case like this one, so this counts as unchecked.", "On 23 measured adiabatic ionisation energies of transition metals' compounds (small oxides, carbonyls, Cp compounds and three monofluorides), ωB97M-V is off by a mean of 0.22 eV (2.9%), which passes the limit of 5% that was set beforehand, as do its trends. It had no case like this one, so this counts as unchecked.", "On 36 measured adiabatic electron affinities of transition metals' compounds (mostly oxides and carbonyls, with only two halides), ωB97M-V is off by a mean of 0.20 eV (9.8%), which passes the limit of 12% that was set beforehand, as do its trends. It had no case like this one, so this counts as unchecked.", "On 14 measured vertical detachment energies (two thirds of them of metal halides' closed-shell anions), ωB97M-V is off by a mean of 0.13 eV (2.7%), but that is too few to judge. It gave no value for 1 more. Its mean signed error is -2.0%, and its largest is 0.22 eV. Its differences between related molecules are 17% off, and 5 of the 5 that are clearly not zero have the right sign. The other methods' mean errors are PBE0-D3(BJ) 11.1% on 14, r²SCAN-D4 15.0% on 14, B2GP-PLYP-D3(BJ) 5.4% on 14, CCSD(T) 1.2% on 14.", "On 16 measured thresholds of dissociative ionisation (of halomethanes, three hydrides and three carbonyls), ωB97M-V is off by a mean of 0.25 eV (2.1%), which passes the limit of 3% that was set beforehand, as do its trends. It had no case like this one, so this counts as unchecked.", "Vertical affinities and the other thresholds have no check of their own."], "check_of_the_search": "120 of these molecules, of up to 25 atoms, were drawn at random and calculated again from other starts, with twice the search. Of 63 main-group ones, 59 kept their ionisation energies and adiabatic affinity within 0.05 eV (about 0.5% of an ionisation energy), and in 1 a value changed by over 0.2 eV or only one search found the ion. Of 57 with a transition metal, 54 kept their ionisation energies and adiabatic affinity within 0.05 eV (about 0.5% of an ionisation energy), and in none a value changed by over 0.2 eV or only one search found the ion.", "check_in_a_second_code": "Psi4 1.11 repeated ωB97M-V's single points for 56 small molecules drawn at random, from its own first guess and with no search for the electronic state. Of 99 adiabatic ionisation energies and affinities, 88 agree within 0.02 eV (about 0.2% of an ionisation energy, or 1% of an affinity), and 9 differ by over 0.1 eV. In 8 of those Psi4's total energies are the higher, as they would be if it stopped in a higher state. The median difference is 0.3 meV. ", "doubts": ["Some of these results are doubtful; see the notes after them."], "ionisation": {"vertical_ionisation_energy": {"eV": {"ωB97M-V": 8.62, "PBE0-D3(BJ)": 8.56, "r²SCAN-D4": 8.4, "B2GP-PLYP-D3(BJ)": 8.44, "CCSD(T)": 8.45}, "agreement": "They agree on its sign, and span 0.22 eV (3% of ωB97M-V's).", "of_which_eV": {"spin–orbit": 0.03}}, "adiabatic_ionisation_energy": {"eV": {"ωB97M-V": 8.35, "PBE0-D3(BJ)": 8.29, "r²SCAN-D4": 8.16, "B2GP-PLYP-D3(BJ)": 8.13, "CCSD(T)": 8.25}, "agreement": "They agree on its sign, and span 0.22 eV (3% of ωB97M-V's).", "of_which_eV": {"zero-point": 0.01, "spin–orbit": 0.02}}, "the_ion's_relaxation_from_the_neutral's_structure_in_ωB97M-V_eV": -0.27, "the_orbital_that_is_emptied_in_ωB97M-V": {"percent_on": {"W 5d": 73, "Cl 3p": 25}, "rms_radius_Å": 1.6, "without_that_electron_it_is_a": "doublet"}}, "attachment": {"vertical_electron_affinity": {"eV": {"ωB97M-V": 2.04, "PBE0-D3(BJ)": 1.86, "r²SCAN-D4": 1.84, "B2GP-PLYP-D3(BJ)": 2.0, "CCSD(T)": 2.04}, "agreement": "They agree on its sign, and span 0.20 eV (10% of ωB97M-V's).", "of_which_eV": {"spin–orbit": 0.06}}, "adiabatic_electron_affinity": {"eV": {"ωB97M-V": 2.11, "PBE0-D3(BJ)": 1.91, "r²SCAN-D4": 1.9, "B2GP-PLYP-D3(BJ)": 2.04, "CCSD(T)": 2.11}, "agreement": "They agree on its sign, and span 0.21 eV (10% of ωB97M-V's).", "of_which_eV": {"zero-point": 0.01, "spin–orbit": 0.08}}, "anion's_vertical_detachment_energy": {"eV": {"ωB97M-V": 2.18, "PBE0-D3(BJ)": 1.99, "r²SCAN-D4": 1.97, "B2GP-PLYP-D3(BJ)": 2.12, "CCSD(T)": 2.15}, "agreement": "They agree on its sign, and span 0.21 eV (10% of ωB97M-V's).", "of_which_eV": {"spin–orbit": 0.1}}, "the_ion's_relaxation_from_the_neutral's_structure_in_ωB97M-V_eV": -0.04, "the_extra_electron's_orbital_in_the_relaxed_anion_in_ωB97M-V": {"percent_on": {"W 5d": 72, "W 6s": 26}, "rms_radius_Å": 1.6, "without_that_electron_it_is_a": "triplet"}}, "breaking": {"a_threshold_is": "The least energy that an electron has to bring, for two parts at rest in their lowest forms. An ion can appear later than that, since no barrier or rate of breaking is calculated, and attachment happens only at the molecule's resonances, which aren't calculated either. A negative threshold means that the step gives out energy. To break a bond into neutrals or an ion pair, an electron usually has to excite the molecule first, which can take several eV more than the energy given. Only the breaks that are listed were calculated, and another, such as one within a ligand or the loss of H2 or HX, may need less.", "breaks": [{"parts": [{"species": "WCl2", "name": "tungsten dichloride", "spins": {"WCl2": "quintet", "WCl2⁺": "quartet", "WCl2⁻": "quartet"}, "in_ωB97M-V_eV": {"adiabatic ionisation energy": 8.04, "adiabatic electron affinity": 2.15}}, {"species": "S", "name": "sulfur atom", "spins": {"S": "triplet", "S⁺": "quartet", "S⁻": "doublet"}, "in_ωB97M-V_eV": {"adiabatic ionisation energy": 10.38, "adiabatic electron affinity": 2.13}}], "thresholds": [{"bond dissociation energy at 0 K": "WSCl2 → WCl2 + S", "eV": {"ωB97M-V": 5.45, "PBE0-D3(BJ)": 5.51, "r²SCAN-D4": 5.74, "B2GP-PLYP-D3(BJ)": 5.77, "CCSD(T)": 5.56}, "agreement": "They agree on its sign, and span 0.32 eV (6% of ωB97M-V's).", "of_which_eV": {"zero-point": -0.05, "spin–orbit": 0.02}}, {"dissociative ionisation": "e⁻ + WSCl2 → WCl2⁺ + S + 2 e⁻", "eV": {"ωB97M-V": 13.48, "PBE0-D3(BJ)": 13.53, "r²SCAN-D4": 13.65, "B2GP-PLYP-D3(BJ)": 13.68, "CCSD(T)": 13.54}, "agreement": "They agree on its sign, and span 0.20 eV (1% of ωB97M-V's).", "of_which_eV": {"zero-point": -0.04, "spin–orbit": 0.01}, "dissociation_energy_of_WSCl2⁺_into_these_in_ωB97M-V_eV": 5.13}, {"dissociative ionisation": "e⁻ + WSCl2 → WCl2 + S⁺ + 2 e⁻", "eV": {"ωB97M-V": 15.83, "PBE0-D3(BJ)": 15.91, "r²SCAN-D4": 16.11, "B2GP-PLYP-D3(BJ)": 16.03, "CCSD(T)": 15.81}, "agreement": "They agree on its sign, and span 0.30 eV (2% of ωB97M-V's).", "of_which_eV": {"zero-point": -0.05, "spin–orbit": 0.03}, "dissociation_energy_of_WSCl2⁺_into_these_in_ωB97M-V_eV": 7.48}, {"dissociative attachment": "e⁻ + WSCl2 → WCl2⁻ + S", "eV": {"ωB97M-V": 3.3, "PBE0-D3(BJ)": 3.73, "r²SCAN-D4": 4.09, "B2GP-PLYP-D3(BJ)": 3.73, "CCSD(T)": 3.49}, "agreement": "They agree on its sign, and span 0.79 eV (24% of ωB97M-V's).", "of_which_eV": {"zero-point": -0.06, "spin–orbit": -0.2}, "dissociation_energy_of_WSCl2⁻_into_these_in_ωB97M-V_eV": 5.41}, {"dissociative attachment": "e⁻ + WSCl2 → WCl2 + S⁻", "eV": {"ωB97M-V": 3.32, "PBE0-D3(BJ)": 3.44, "r²SCAN-D4": 3.61, "B2GP-PLYP-D3(BJ)": 3.76, "CCSD(T)": 3.53}, "agreement": "They agree on its sign, and span 0.44 eV (13% of ωB97M-V's).", "of_which_eV": {"zero-point": -0.05, "spin–orbit": 0.0}, "dissociation_energy_of_WSCl2⁻_into_these_in_ωB97M-V_eV": 5.43}, {"ion pair": "e⁻ + WSCl2 → WCl2⁺ + S⁻ + e⁻", "eV": {"ωB97M-V": 11.36, "PBE0-D3(BJ)": 11.46, "r²SCAN-D4": 11.52, "B2GP-PLYP-D3(BJ)": 11.68, "CCSD(T)": 11.51}, "agreement": "They agree on its sign, and span 0.32 eV (3% of ωB97M-V's).", "of_which_eV": {"zero-point": -0.04, "spin–orbit": -0.01}}]}, {"parts": [{"species": "WSCl", "name": "chlorosulfidotungsten", "spins": {"WSCl": "quartet", "WSCl⁺": "triplet", "WSCl⁻": "triplet"}, "in_ωB97M-V_eV": {"adiabatic ionisation energy": 8.29, "adiabatic electron affinity": 2.25}}, {"species": "Cl", "name": "chlorine atom", "spins": {"Cl": "doublet", "Cl⁺": "triplet", "Cl⁻": "singlet"}, "in_ωB97M-V_eV": {"adiabatic ionisation energy": 12.99, "adiabatic electron affinity": 3.59}}], "thresholds": [{"bond dissociation energy at 0 K": "WSCl2 → WSCl + Cl", "eV": {"ωB97M-V": 4.54, "PBE0-D3(BJ)": 4.53, "r²SCAN-D4": 4.63, "B2GP-PLYP-D3(BJ)": 4.64, "CCSD(T)": 4.46}, "agreement": "They agree on its sign, and span 0.18 eV (4% of ωB97M-V's).", "of_which_eV": {"zero-point": -0.04, "spin–orbit": 0.0}}, {"dissociative ionisation": "e⁻ + WSCl2 → WSCl⁺ + Cl + 2 e⁻", "eV": {"ωB97M-V": 12.84, "PBE0-D3(BJ)": 12.81, "r²SCAN-D4": 12.84, "B2GP-PLYP-D3(BJ)": 12.79, "CCSD(T)": 12.73}, "agreement": "They agree on its sign, and span 0.11 eV (1% of ωB97M-V's).", "of_which_eV": {"zero-point": -0.03, "spin–orbit": -0.03}, "dissociation_energy_of_WSCl2⁺_into_these_in_ωB97M-V_eV": 4.49}, {"dissociative ionisation": "e⁻ + WSCl2 → WSCl + Cl⁺ + 2 e⁻", "eV": {"ωB97M-V": 17.53, "PBE0-D3(BJ)": 17.5, "r²SCAN-D4": 17.66, "B2GP-PLYP-D3(BJ)": 17.52, "CCSD(T)": 17.37}, "agreement": "They agree on its sign, and span 0.29 eV (2% of ωB97M-V's).", "of_which_eV": {"zero-point": -0.04, "spin–orbit": 0.02}, "dissociation_energy_of_WSCl2⁺_into_these_in_ωB97M-V_eV": 9.18}, {"dissociative attachment": "e⁻ + WSCl2 → WSCl⁻ + Cl", "eV": {"ωB97M-V": 2.3, "PBE0-D3(BJ)": 2.66, "r²SCAN-D4": 2.95, "B2GP-PLYP-D3(BJ)": 2.53, "CCSD(T)": 2.35}, "agreement": "They agree on its sign, and span 0.65 eV (28% of ωB97M-V's).", "of_which_eV": {"zero-point": -0.05, "spin–orbit": -0.07}, "dissociation_energy_of_WSCl2⁻_into_these_in_ωB97M-V_eV": 4.41}, {"dissociative attachment": "e⁻ + WSCl2 → WSCl + Cl⁻", "eV": {"ωB97M-V": 0.96, "PBE0-D3(BJ)": 1.01, "r²SCAN-D4": 1.06, "B2GP-PLYP-D3(BJ)": 1.13, "CCSD(T)": 0.94}, "agreement": "They agree on its sign, and span 0.19 eV (20% of ωB97M-V's).", "of_which_eV": {"zero-point": -0.04, "spin–orbit": 0.04}, "dissociation_energy_of_WSCl2⁻_into_these_in_ωB97M-V_eV": 3.07}, {"ion pair": "e⁻ + WSCl2 → WSCl⁺ + Cl⁻ + e⁻", "eV": {"ωB97M-V": 9.25, "PBE0-D3(BJ)": 9.29, "r²SCAN-D4": 9.27, "B2GP-PLYP-D3(BJ)": 9.28, "CCSD(T)": 9.21}, "agreement": "They agree on its sign, and span 0.08 eV (1% of ωB97M-V's).", "of_which_eV": {"zero-point": -0.03, "spin–orbit": 0.01}}]}], "notes": ["In ωB97M-V the lowest dissociative ionisation here is e⁻ + WSCl2 → WSCl⁺ + Cl + 2 e⁻, at 12.84 eV. It's the lowest in the other methods too.", "In ωB97M-V the lowest dissociative attachment here is e⁻ + WSCl2 → WSCl + Cl⁻, at 0.96 eV. It's the lowest in the other methods too."]}, "structures": [{"species": "WSCl2", "spin": "triplet", "⟨S²⟩_in_ωB97M-V": 2.03, "spins_relaxed": ["singlet", "triplet"], "electronic_energies_of_other_low_spins_over_this_one_eV": {"singlet": {"ωB97M-V": 0.04, "PBE0-D3(BJ)": 0.15, "r²SCAN-D4": 0.04, "B2GP-PLYP-D3(BJ)": 0.01, "note": "This is a mixture of spins (⟨S²⟩ is 0.59 in ωB97M-V), so the pure singlet's gap may differ much."}}, "starts_relaxed": {"by the learned potential": 34, "by DFT": 10}, "in_ωB97X-D3(BJ)": {"parts": [{"part": "W", "count": 1, "Hirshfeld_charge_e": 0.44, "Hirshfeld_spin": 1.91}, {"part": "S", "count": 1, "distances_Å": {"W–S": 2.086}, "Hirshfeld_charge_e": -0.15, "Hirshfeld_spin": -0.1}, {"part": "Cl", "count": 2, "distances_Å": {"W–Cl": 2.26}, "Hirshfeld_charge_e": -0.14, "Hirshfeld_spin": 0.1}], "angles_degrees": {"Cl–W–Cl": [121], "Cl–W–S": [119]}, "zero_point_energy_eV": 0.107, "harmonic_wavenumbers_cm⁻¹": "77 104 117 405 417 600", "atoms_Å": "W 0.000 0.000 0.000; S -0.617 -1.875 -0.677; Cl -0.841 1.859 -0.972; Cl 1.495 0.132 1.690"}}, {"species": "WSCl2⁺", "spin": "doublet", "⟨S²⟩_in_ωB97M-V": 0.76, "spins_relaxed": ["doublet", "quartet"], "starts_relaxed": {"by the learned potential": 24, "by DFT": 9}, "in_ωB97X-D3(BJ)": {"parts": [{"part": "W", "count": 1, "Hirshfeld_charge_e": 0.71, "Hirshfeld_spin": 1.04}, {"part": "S", "count": 1, "distances_Å": {"W–S": 2.05}, "Hirshfeld_charge_e": 0.12, "Hirshfeld_spin": -0.07}, {"part": "Cl", "count": 2, "distances_Å": {"W–Cl": 2.18}, "Hirshfeld_charge_e": 0.08, "Hirshfeld_spin": 0.01}], "angles_degrees": {"Cl–W–Cl": [128], "Cl–W–S": [112]}, "zero_point_energy_eV": 0.121, "harmonic_wavenumbers_cm⁻¹": "54 127 163 468 494 641", "atoms_Å": "W 0.000 0.000 0.000; S 1.404 -0.715 -1.312; Cl 0.826 1.492 1.358; Cl -2.013 -0.066 -0.835"}}, {"species": "WSCl2⁻", "spin": "doublet", "⟨S²⟩_in_ωB97M-V": 0.77, "spins_relaxed": ["doublet", "quartet"], "electronic_energies_of_other_low_spins_over_this_one_eV": {"quartet": {"ωB97M-V": 0.01, "PBE0-D3(BJ)": -0.14, "r²SCAN-D4": -0.06, "B2GP-PLYP-D3(BJ)": 0.12}}, "starts_relaxed": {"by the learned potential": 40, "by DFT": 16}, "in_ωB97X-D3(BJ)": {"parts": [{"part": "W", "count": 1, "Hirshfeld_charge_e": -0.02, "Hirshfeld_spin": 0.9}, {"part": "S", "count": 1, "distances_Å": {"W–S": 2.119}, "Hirshfeld_charge_e": -0.41, "Hirshfeld_spin": -0.03}, {"part": "Cl", "count": 2, "distances_Å": {"W–Cl": 2.302}, "Hirshfeld_charge_e": -0.28, "Hirshfeld_spin": 0.07}], "angles_degrees": {"Cl–W–Cl": [117], "Cl–W–S": [121]}, "zero_point_energy_eV": 0.097, "harmonic_wavenumbers_cm⁻¹": "89 95 107 355 361 551", "atoms_Å": "W 0.000 0.000 0.000; S -0.287 -1.567 -1.397; Cl -1.783 1.071 0.986; Cl 2.109 0.702 0.599"}}], "notes_on_the_results": {"doubts": ["CCSD(T) is unsure, since its triples move it by 0.63 eV for e⁻ + WSCl2 → WCl2 + S⁺ + 2 e⁻.", "The singlet of WSCl2 lies too close to its triplet to be sure of its spin.", "The methods disagree on the spin of WSCl2⁻: the quartet is lower in PBE0-D3(BJ) and r²SCAN-D4, by up to 0.14 eV. The relaxed WSCl2⁻ is taken as the doublet in every method.", "The triplet of WCl2 lies too close to its quintet to be sure of its spin.", "The methods disagree on the spin of WCl2⁻: the sextet is lower in PBE0-D3(BJ) and r²SCAN-D4, by up to 0.41 eV. The relaxed WCl2⁻ is taken as the quartet in every method.", "In the reference determinant of B2GP-PLYP-D3(BJ), WSCl⁺ is a mixture of spins (⟨S²⟩ is 2.20, against 2.00 for a pure triplet), which makes B2GP-PLYP-D3(BJ) less sure.", "The methods disagree on the spin of WSCl⁻: the singlet is lower in r²SCAN-D4, by up to 0.09 eV. The relaxed WSCl⁻ is taken as the triplet in every method.", "In the reference determinant of B2GP-PLYP-D3(BJ), WSCl2⁺ at the neutral's structure is a mixture of spins (⟨S²⟩ is 0.94, against 0.75 for a pure doublet), which makes B2GP-PLYP-D3(BJ) less sure."]}, "run_times": ["search over shapes, conformers and spins, with the learned potential OrbMol-v2, 2 runs (3 to 4 atoms): 12 to 13 s each on 4 vCPUs (AMD EPYC).", "ωB97X-D3(BJ) relaxations of a neutral species, with its vibrations, and its single points in four functionals and with spin–orbit coupling, and its ions at that structure, its Hartree–Fock orbitals and its dipole in small fields, in PySCF, 5 runs (1 to 4 atoms): 20 to 1,065 s each on 4 vCPUs (AMD EPYC).", "CCSD(T) in a quadruple-zeta basis, in PySCF, 6 runs (4 atoms): 498 to 1,364 s each on 16 vCPUs (AMD EPYC).", "search over the ions' shapes, conformers and spins, with the learned potential OrbMol-v2, 3 runs (3 to 4 atoms): 22 to 32 s each on 4 vCPUs (AMD EPYC).", "ωB97X-D3(BJ) relaxations of a cation, with its vibrations, and its single points in four functionals and with spin–orbit coupling, in PySCF, 5 runs (1 to 4 atoms): 10 to 662 s each on 4 vCPUs (AMD EPYC).", "ωB97X-D3(BJ) relaxations of an anion, with its vibrations, and its single points in four functionals and with spin–orbit coupling, in PySCF, 5 runs (1 to 4 atoms): 13 to 1,422 s each on 4 vCPUs (AMD EPYC).", "CCSD(T) in a quadruple-zeta basis, in PySCF, 12 runs (3 atoms): 191 to 472 s each on 8 vCPUs (AMD EPYC, Intel Xeon).", "CCSD(T) in a quadruple-zeta basis, in PySCF, 6 runs (1 atoms): 6 to 10 s each on 4 vCPUs (AMD EPYC)."]}